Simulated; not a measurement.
{"material": "LaC₂ on AlSb(001)", "family": "metallic compounds on III–V and II–VI semiconductors", "design": {"semiconductor": "AlSb", "face": "(001)", "contact": "LaC2"}, "name": "LaC₂ on AlSb(001)", "semiconductor": "AlSb", "semiconductor_face": "(001)", "contact": "LaC2", "contact_structure": "relaxed from COD 4124622", "contact_space_group": "I4/mmm", "spin": "none, so any magnetic order is left out", "terminating_element": null, "segregated_element": null, "method": "Periodic cells of alternating semiconductor and contact, each with two interfaces and its own orientation of the contact, which takes the strain. The learned potential PET-MAD chose each cell's endings and arrangement. Our DFT code then relaxed all but the semiconductor's middle in r²SCAN (PAW, 480 eV). A barrier joins r²SCAN's Fermi level to the bulk's HSE06 band edges through the electrostatic potential in that middle, with spin–orbit coupling in the valence edge. It and the interface energy are means of the cell's two interfaces. The interface energy is against the bulk semiconductor and the strained contact, whose strain energy is the learned potential's, at the chemical potentials given, which are in the middle of any range that is left free, and against the pure element for any added atoms. That with no reservoir has each cell at the potentials that favour it least, of those that the two crystals allow. A relaxation has settled once its forces are under 0.12 eV/Å and the next step promises under 0.03 eV, or once they are under 0.35 eV/Å and two steps have gained under 0.03 eV.", "check_against_measurements": {"summary": "This method failed its comparison with measurements on such contacts. Against 47 published barriers of cleanly laid contacts on III–V crystals, nearly all pure metals and two on an antimony-covered face, it was 0.30 eV off (root mean square), and 0.19 eV too low on average. The difference between two contacts on one crystal was 0.22 eV off, which is worse than the 0.17 eV of predicting none, though the difference between two semiconductors under one metal did beat that. These compounds, the ordered alloys and interface energies are unchecked. So these values are this method's, and aren't known to be a real contact's.", "properties": {}}, "notes": ["with one cell, the barrier is that of the arrangement found, and another search could give a different one", "every interface is clean and at 0 K; the search lets the outer 3 to 4 Å of each crystal mix, which for a reactive metal can take up most or all of the contact, as that may be only 11 Å thick", "the search is short and can miss the lowest arrangement, and the barriers have no image lowering or band bending", "the k-mesh is shifted to leave out the zone's centre, so states at a band's very edge aren't sampled; a negative barrier means that the Fermi level lies in the band, and its size is rough", "VASP supplied the band edges' small steps from the k-mesh to the true extrema, and the spin–orbit shift"], "electron_barrier_eV": 0.51, "hole_barrier_eV": 1.06, "hse06_band_gap_eV": 1.57, "interface_energy_J_per_m2": 0.27, "interface_energy_with_no_reservoir_J_per_m2": 0.54, "values_are": "means over the cells", "cells_without_a_result": 0, "barrier_standard_error_eV": 0.14, "barrier_standard_error_is": "from the 0.14 eV by which such a contact's cells usually scatter", "chemical_potentials_against_the_elements_eV": {"Al": -0.27, "Sb": -0.27, "La": -0.6, "C": -0.3}, "cells": [{"contact_face": "(001)", "contact_strains_percent": [-1.1, -1.1], "area_angstrom2": 76.4, "formula": "C39Al30La23Sb28", "electron_barrier_eV": 0.51, "hole_barrier_eV": 1.06, "interface_energy_J_per_m2": 0.27, "rough_electron_barriers_at_the_semiconductors_upper_and_lower_faces_from_the_field_in_its_middle_eV": [0.38, 0.65], "k_mesh": [4, 4, 1], "largest_force_eV_per_angstrom": 0.094, "relaxation_settled": true, "thickest_mixed_layer_angstrom": 0.7, "contact_atoms": 62, "contact_atoms_over_3.6_angstrom_from_the_semiconductors": 41, "structure_from_the_learned_potential": {"lattice_angstrom": [[8.74, 0.0, 0.0], [0.0, 8.74, 0.0], [-4.061, 2.213, 36.438]], "species": ["C", "C", "C", "C", "La", "La", "La", "La", "La", "C", "C", "C", "C", "C", "Al", "Al", "Al", "La", "Sb", "Sb", "Sb", "Sb", "Al", "Al", "Al", "Al", "Sb", "Sb", "Sb", "Sb", "Al", "Al", "Al", "Al", "Sb", "Sb", "Sb", "Sb", "Al", "Al", "Al", "Al", "Sb", "Sb", "Sb", "Sb", "Al", "Al", "Al", "Al", "Sb", "Sb", "Sb", "Sb", "Al", "Al", "Al", "Al", "Sb", "Sb", "Sb", "Sb", "Al", "Al", "Al", "Al", "Sb", "Sb", "Sb", "Sb", "La", "La", "Al", "Al", "Al", "C", "C", "C", "C", "C", "La", "La", "La", "La", "La", "C", "C", "C", "C", "C", "C", "C", "C", "C", "C", "La", "La", "La", "La", "La", "C", "C", "C", "C", "C", "C", "C", "C", "C", "C", "La", "La", "La", "La", "La", "C", "C", "C", "C", "C"], "cartesian_positions_angstrom": [[1.584, 2.898, -14.476], [6.819, 1.256, -14.455], [3.297, 8.222, -14.332], [5.07, 4.684, -14.299], [6.131, 7.39, -13.942], [4.212, 2.074, -13.875], [2.225, 5.527, -13.814], [7.714, 3.923, -13.86], [0.678, 0.221, -13.794], [8.511, 6.43, -13.399], [1.623, 2.745, -13.187], [6.856, 1.433, -13.166], [3.588, 7.86, -13.136], [4.83, 5.058, -13.097], [8.292, 6.272, -11.495], [7.388, 1.841, -11.34], [1.258, 2.409, -11.312], [4.298, 6.541, -10.952], [6.584, 4.219, -10.228], [2.185, 0.134, -10.178], [1.83, 4.705, -10.144], [6.819, 8.378, -10.036], [4.25, 4.311, -8.609], [4.405, 0.079, -8.566], [0.182, 8.696, -8.414], [8.579, 4.366, -8.404], [4.363, 6.557, -7.054], [4.381, 2.205, -6.987], [-0.0, 6.538, -6.894], [-0.002, 2.162, -6.94], [6.555, 2.185, -5.408], [6.555, 6.555, -5.408], [2.185, 2.185, -5.408], [2.185, 6.555, -5.408], [6.555, 4.37, -3.863], [6.555, 0.0, -3.863], [2.185, 4.37, -3.863], [2.185, 0.0, -3.863], [0.0, 0.0, -2.318], [0.0, 4.37, -2.318], [4.37, 0.0, -2.318], [4.37, 4.37, -2.318], [0.0, 2.185, -0.772], [0.0, 6.555, -0.772], [4.37, 2.185, -0.772], [4.37, 6.555, -0.772], [2.185, 6.555, 0.772], [2.185, 2.185, 0.772], [6.555, 6.555, 0.772], [6.555, 2.185, 0.772], [2.185, 0.0, 2.318], [2.185, 4.37, 2.318], [6.555, 0.0, 2.318], [6.555, 4.37, 2.318], [4.37, 4.37, 3.863], [4.37, 0.0, 3.863], [0.0, 4.37, 3.863], [0.0, 0.0, 3.863], [4.37, 6.555, 5.408], [4.37, 2.185, 5.408], [0.0, 6.555, 5.408], [0.0, 2.185, 5.408], [6.61, 2.222, 6.976], [6.571, 6.503, 6.934], [2.152, 2.314, 6.882], [2.151, 6.429, 6.923], [2.409, 0.051, 8.226], [6.531, 8.674, 8.499], [6.581, 4.392, 8.667], [2.133, 4.331, 8.687], [4.48, 2.156, 9.659], [4.251, 6.576, 9.657], [-0.003, 4.999, 10.214], [7.901, 7.565, 10.474], [1.232, 0.384, 10.485], [0.094, 4.343, 12.048], [5.206, 2.447, 12.083], [3.762, 6.131, 12.101], [7.125, 7.742, 12.24], [1.961, 0.819, 12.184], [7.994, 1.631, 12.866], [2.705, 3.468, 12.891], [6.244, 5.119, 12.883], [1.054, 6.939, 12.958], [4.474, 8.67, 13.05], [0.108, 4.287, 13.357], [5.36, 2.538, 13.374], [3.634, 6.038, 13.399], [7.076, 7.755, 13.54], [1.914, 0.873, 13.506], [2.742, 3.449, 15.433], [7.975, 1.668, 15.447], [4.487, 8.669, 15.547], [1.004, 6.916, 15.518], [6.236, 5.149, 15.43], [3.623, 6.055, 16.074], [0.122, 4.292, 16.048], [5.362, 2.544, 16.071], [1.878, 0.81, 16.086], [7.103, 7.792, 16.14], [2.747, 3.43, 16.718], [7.978, 1.677, 16.733], [4.492, 8.67, 16.839], [0.982, 6.912, 16.802], [6.241, 5.17, 16.716], [3.613, 6.04, 18.721], [0.114, 4.291, 18.727], [5.365, 2.55, 18.754], [1.855, 0.799, 18.709], [7.113, 7.799, 18.786], [4.486, 8.666, 19.346], [0.99, 6.913, 19.408], [6.234, 5.168, 19.36], [2.75, 3.423, 19.361], [7.994, 1.682, 19.379], [3.623, 6.102, 20.008], [0.128, 4.295, 20.016], [5.356, 2.482, 20.041], [1.901, 0.779, 19.997], [7.065, 7.815, 20.074]]}, "structure_relaxed_in_r2scan": {"lattice_angstrom": [[8.74, 0.0, 0.0], [0.0, 8.74, 0.0], [-4.058, 2.216, 36.534]], "species": ["C", "C", "C", "C", "La", "La", "La", "La", "La", "C", "C", "C", "C", "C", "Al", "Al", "Al", "La", "Sb", "Sb", "Sb", "Sb", "Al", "Al", "Al", "Al", "Sb", "Sb", "Sb", "Sb", "Al", "Al", "Al", "Al", "Sb", "Sb", "Sb", "Sb", "Al", "Al", "Al", "Al", "Sb", "Sb", "Sb", "Sb", "Al", "Al", "Al", "Al", "Sb", "Sb", "Sb", "Sb", "Al", "Al", "Al", "Al", "Sb", "Sb", "Sb", "Sb", "Al", "Al", "Al", "Al", "Sb", "Sb", "Sb", "Sb", "La", "La", "Al", "Al", "Al", "C", "C", "C", "C", "C", "La", "La", "La", "La", "La", "C", "C", "C", "C", "C", "C", "C", "C", "C", "C", "La", "La", "La", "La", "La", "C", "C", "C", "C", "C", "C", "C", "C", "C", "C", "La", "La", "La", "La", "La", "C", "C", "C", "C", "C"], "cartesian_positions_angstrom": [[1.554, 2.901, -14.503], [6.847, 1.273, -14.487], [3.294, 8.22, -14.427], [5.063, 4.691, -14.403], [6.108, 7.395, -14.033], [4.214, 2.078, -14.018], [2.283, 5.538, -13.935], [7.664, 4.001, -13.939], [0.734, 0.2, -13.913], [8.558, 6.471, -13.479], [1.586, 2.778, -13.215], [6.898, 1.457, -13.206], [3.604, 7.902, -13.206], [4.857, 5.066, -13.178], [8.393, 6.377, -11.567], [7.384, 1.853, -11.346], [1.245, 2.418, -11.323], [4.291, 6.542, -11.144], [6.636, 4.262, -10.238], [2.101, 0.085, -10.206], [1.99, 4.619, -10.073], [6.693, 8.426, -10.031], [4.324, 4.317, -8.571], [4.332, 0.068, -8.556], [0.094, 8.694, -8.447], [8.65, 4.367, -8.444], [4.365, 6.558, -7.013], [4.378, 2.195, -6.968], [-0.003, 6.535, -6.901], [-0.004, 2.163, -6.937], [6.555, 2.185, -5.408], [6.555, 6.555, -5.408], [2.185, 2.185, -5.408], [2.185, 6.555, -5.408], [6.555, 4.37, -3.863], [6.555, 0.0, -3.863], [2.185, 4.37, -3.863], [2.185, 0.0, -3.863], [0.0, 0.0, -2.318], [0.0, 4.37, -2.318], [4.37, 0.0, -2.318], [4.37, 4.37, -2.318], [0.0, 2.185, -0.772], [0.0, 6.555, -0.772], [4.37, 2.185, -0.772], [4.37, 6.555, -0.772], [2.185, 6.555, 0.772], [2.185, 2.185, 0.772], [6.555, 6.555, 0.772], [6.555, 2.185, 0.772], [2.185, 0.0, 2.318], [2.185, 4.37, 2.318], [6.555, 0.0, 2.318], [6.555, 4.37, 2.318], [4.37, 4.37, 3.863], [4.37, 0.0, 3.863], [0.0, 4.37, 3.863], [0.0, 0.0, 3.863], [4.37, 6.555, 5.408], [4.37, 2.185, 5.408], [0.0, 6.555, 5.408], [0.0, 2.185, 5.408], [6.598, 2.201, 7.002], [6.559, 6.476, 6.949], [2.166, 2.25, 6.906], [2.158, 6.444, 6.95], [2.392, 0.03, 8.322], [6.457, 8.648, 8.496], [6.58, 4.381, 8.684], [2.098, 4.309, 8.67], [4.437, 2.174, 9.829], [4.199, 6.512, 9.791], [-0.002, 5.133, 10.219], [7.977, 7.722, 10.457], [1.132, 0.814, 10.479], [0.106, 4.451, 12.066], [5.212, 2.484, 12.165], [3.751, 6.144, 12.185], [7.13, 7.791, 12.229], [2.03, 0.787, 12.193], [7.963, 1.685, 12.974], [2.74, 3.479, 12.936], [6.206, 5.136, 12.96], [1.089, 6.99, 12.994], [4.532, 8.683, 13.133], [0.116, 4.305, 13.359], [5.398, 2.55, 13.472], [3.624, 6.071, 13.499], [7.1, 7.764, 13.527], [1.934, 0.868, 13.5], [2.761, 3.438, 15.463], [8.021, 1.689, 15.498], [4.513, 8.68, 15.593], [1.011, 6.917, 15.528], [6.247, 5.169, 15.475], [3.629, 6.058, 16.113], [0.119, 4.288, 16.065], [5.395, 2.55, 16.091], [1.89, 0.801, 16.119], [7.119, 7.811, 16.15], [2.762, 3.439, 16.744], [8.009, 1.668, 16.787], [4.504, 8.667, 16.886], [0.989, 6.929, 16.812], [6.258, 5.171, 16.76], [3.636, 6.031, 18.777], [0.129, 4.293, 18.727], [5.351, 2.557, 18.782], [1.868, 0.802, 18.733], [7.132, 7.797, 18.795], [4.488, 8.664, 19.381], [1.001, 6.914, 19.456], [6.242, 5.161, 19.423], [2.747, 3.436, 19.418], [7.986, 1.677, 19.434], [3.639, 6.111, 20.069], [0.139, 4.296, 20.021], [5.35, 2.489, 20.072], [1.902, 0.796, 20.026], [7.068, 7.798, 20.083]]}}], "notes_on_the_results": {"notes": ["the search could add or remove atoms at the chemical potentials given, as if from a reservoir, and the interface energy includes what that gained; had the two crystals been their only source, with pure elements left over, the same cells would give 0.54 J/m², or less if those elements reacted in turn"]}, "run_times": ["structure search with the learned potential PET-MAD (120 atoms): 776 s on 16 vCPUs (AMD EPYC).", "r²SCAN relaxation in our DFT code (120 atoms): 139 s on 16 vCPUs (AMD EPYC).", "r²SCAN single point in our DFT code (120 atoms): 583 s on 16 vCPUs (Intel Xeon)."]}